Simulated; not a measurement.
{"step": "MoH2(cyclo[CCHCHCHCH])(Cp)* → MoH2(Cp)* + cyclo[CCHCHCHCH]*", "abbreviations": {"Cp": "cyclopentadienyl, C5H5"}, "face": "Mo(111)", "about": "Part of a network of reactions for the thermal atomic layer deposition of Mo on itself. The slab was cut from the crystal at rev-vdW-DF2's lattice (a = 3.149 Å), and is 9.7 Å thick, with its lowest 50% of atoms held. In rev-vdW-DF2 its surface energy is 8% above that of the lowest face that was tried, (110). In rev-vdW-DF2's tests of this slab with Cl, CO and an adatom, a finer k-mesh than the energies' moved an energy of adsorption by up to 0.03 eV (1.5%), a wider cell (where the site was the same) by 0.010 eV (0.6%), and more held layers by 0.06 eV (3.7%), where the percentages are of those energies' mean size.", "method": "Plane-wave PAW DFT in our DFT code. rev-vdW-DF2 made the structures and vibrations, from starts that learned potentials proposed, and r²SCAN+rVV10, optB88-vdW and RPBE are single points on those structures. optB88-vdW is close kin to rev-vdW-DF2, so their agreement shows little, and RPBE has no dispersion, so it binds large fragments too weakly. A star marks what is adsorbed. Each fragment is alone in its cell on a clean face, where a film that grows is crowded and rough. Energies are electronic, with no zero-point energy unless they say so. The slab is Mo108, with its lowest 54 atoms held, in a cell of 1.55 nm² by 27.5 Å, with a dipole correction. Its k-mesh is 2×2 shifted for structures and 2×2 shifted for energies, which are extrapolated from a Gaussian smearing of 0.2 eV. Each energy had a search for lower electronic states. rev-vdW-DF2's also tested for a magnet, and the other methods have spin only where it found one. Wavenumbers are with the slab held still, so by the reduced mass the stretch of a bond to one of its atoms is too low, by up to about half where that atom is much the lighter. Reactants and products are each at their lowest found, and apart, from runs that aren't among those timed here. Atoms count as bonded within 1.22 times the sum of their covalent radii plus 0.1 Å, and hollows of different stacking aren't told apart.", "search": "The learned potential PET-MAD began 32 scans, and refined the lowest, which it also tried at 24 other places. Another learned potential climbed from 32 copies of the lowest tops. DFT tried 2 of the lowest paths, and a lower one may exist. Moves between sites and conformers are taken to be faster than the step. One calculator jumped between all these structures, which is the likely cause of any warning on its trajectory's energy.", "known_errors": ["Against 15 barriers of small molecules on Ru, Rh, Ir and NiAl, derived from measurements (three are those of functionals that match molecular beams, one of them RPBE), the mean absolute error was 0.41 eV (46% of the mean size) in rev-vdW-DF2, 0.50 (55%) in r²SCAN+rVV10, 0.35 (39%) in optB88-vdW and 0.16 (18%) in RPBE. On average rev-vdW-DF2 put the 7 from the gas 0.56 eV (77%) too low, the 5 splittings on the surface 0.29 eV (31%) too low and the 3 recombinations 0.28 eV (22%) too high. In rev-vdW-DF2, 29 differences between them of over 0.2 eV (0.87 on average) were 58% off, and 86% had the right sign. So rev-vdW-DF2 missed our pass mark (0.2 eV and 25%, with differences under 50% off and 85% right in sign). RPBE met it. Trends between faces are barely tested. No measured case had a halogen, a precursor or a large ligand, or was on Mo or a silicide.", "In all 26 whole reactions that were checked against tabulated enthalpies (of metal halides, carbonyls and RuO₄), all four methods put the way from the gaseous precursor to the film too far uphill, by a mean 1.6 to 1.9 eV a molecule (47% to 57% of the mean size). Their spread doesn't show this error, and how it's shared among the steps is unknown.", "A random 162 steps were searched again on PET-MAD alone, about three times as hard and from another seed. In rev-vdW-DF2 its top was over 0.1 eV lower (about 14% of a typical barrier) in 24, and that much higher in 11. Only 10 of the lower ones were converged saddles that lead to the products, and those were at most 0.5 eV lower.", "As a test of the program alone, VASP made r²SCAN+rVV10 single points on the same structures for 1099 steps of smaller fragments without spin. Its barriers differed from our DFT code's by a mean 0.004 eV (0.6% of their mean size), and by at most 0.03."], "outcome": "The top is a saddle that was converged on DFT's forces, with a negative curvature along its mode. DFT relaxations from its two sides gave the structures before and after it. Those could stop at 0.05 eV/Å, so either may be a shelf and no true minimum.", "top_above_the_reactants_eV": {"rev-vdW-DF2": 0.5, "r²SCAN+rVV10": 0.58, "optB88-vdW": 0.47, "RPBE": 0.47, "range": "0.11 eV, 22% of their mean size (0.11 eV without RPBE)"}, "reaction_energy_eV": {"rev-vdW-DF2": -0.23, "r²SCAN+rVV10": -0.26, "optB88-vdW": -0.21, "RPBE": -0.6, "range": "0.39 eV, 120% of their mean size (0.05 eV without RPBE)", "signs": "agree"}, "rates": {"about": "By transition-state theory, at kT/h over the highest in free energy of the top and the two sides, with no tunnelling, diffusion or count of equivalent paths. Where two fragments meet, a constant is per site, and is to be multiplied by both coverages. The adsorbate's atoms vibrate harmonically on a rigid slab, with imaginary modes and those under 50 cm⁻¹ raised to that, which understates the entropy of what is loosely bound.", "°C": [200, 300, 400], "forward": {"rev-vdW-DF2_zero_point_change_to_the_top_eV": 0.02, "rev-vdW-DF2_prefactor_over_the_top_at_300_°C_per_s": "7.3e+12", "log10_rate_constant_per_s": {"rev-vdW-DF2": [7.3, 8.3, 9.0], "r²SCAN+rVV10": [6.5, 7.7, 8.4], "optB88-vdW": [7.7, 8.6, 9.3], "RPBE": [7.7, 8.6, 9.3], "range": [1.2, 0.9, 0.9], "range_without_RPBE": [1.2, 0.9, 0.9]}}, "backward": {"rev-vdW-DF2_zero_point_change_to_the_top_eV": -0.03, "rev-vdW-DF2_prefactor_over_the_top_at_300_°C_per_s": "1.8e+12", "log10_rate_constant_per_s": {"rev-vdW-DF2": [4.7, 6.0, 7.0], "r²SCAN+rVV10": [3.7, 5.2, 6.3], "optB88-vdW": [5.3, 6.5, 7.4], "RPBE": [1.1, 3.1, 4.5], "range": [4.2, 3.4, 2.9], "range_without_RPBE": [1.6, 1.3, 1.1]}}}, "in_rev-vdW-DF2": {"apart": {"MoH2(cyclo[CCHCHCHCH])(Cp)*": "Mo to 7 Mo; C to 1 Mo (×7); C to 2 Mo (×2); H to 2 Mo; H to 1 Mo", "MoH2(Cp)*": "Mo to 7 Mo; H to 2 Mo (×2)", "cyclo[CCHCHCHCH]*": "C to 3 Mo; C to 2 Mo; C to 1 Mo (×3)"}, "along_the_path": {"before": {"eV_against_the_top_on_the_structures_mesh": -0.46, "parting_Mo1–C12_Å": 2.17, "bonded": "Mo to 7 Mo; C to 1 Mo (×7); C to 2 Mo (×2); H to 2 Mo (×2)"}, "top": {"eV_against_the_top_on_the_structures_mesh": 0.0, "parting_Mo1–C12_Å": 2.37, "bonded": "Mo to 7 Mo; C to 1 Mo (×10); H to 2 Mo; H to 1 Mo"}, "after": {"eV_against_the_top_on_the_structures_mesh": -0.37, "parting_Mo1–C12_Å": 3.4, "bonded": "Mo to 7 Mo; C to 1 Mo (×9); C to 3 Mo; H to 2 Mo; H to 1 Mo"}}, "at_the_top": {"bonds_to_the_slab_Å": {"Mo1–Mo(s)": [2.52, 2.67, 2.78, 2.85, 2.96, 3.14, 3.22], "C2–Mo(s)": [2.42], "C4–Mo(s)": [2.41], "C6–Mo(s)": [2.35], "C8–Mo(s)": [2.3], "C10–Mo(s)": [2.36], "C12–Mo(s)": [2.35], "C13–Mo(s)": [2.6], "C15–Mo(s)": [2.41], "C17–Mo(s)": [2.38], "C19–Mo(s)": [2.55], "H21–Mo(s)": [1.94, 2.05], "H22–Mo(s)": [1.91]}, "own_bonds_Å": {"C2–C4": 1.43, "C4–C6": 1.42, "Mo1–C8": 2.48, "C6–C8": 1.44, "C2–C10": 1.42, "C8–C10": 1.45, "Mo1–C12": 2.37, "C12–C13": 1.46, "C13–C15": 1.42, "C15–C17": 1.44, "C12–C19": 1.46, "C17–C19": 1.42, "Mo1–H21": 1.98, "Mo1–H22": 1.85}, "bader_charge_e": -1.72, "bader_charges_e": {"Mo1": 0.6, "C2": -0.12, "C4": -0.13, "C6": -0.12, "C8": -0.25, "C10": -0.13, "C12": -0.44, "C13": -0.13, "C15": -0.16, "C17": -0.17, "C19": -0.13}, "work_function_eV": {"clean": 4.27, "with_it": 3.94}, "d_band_centre_of_the_bonded_atoms_when_clean_eV": -0.16, "largest_move_of_a_slab_atom_Å": 0.35, "wavenumbers_cm-1": "86i 74 79 95 105 120 161 182 193 212 237 247 284 307 312 495 561 563 573 578 727 736 741 748 754 779 802 803 805 809 814 826 850 922 926 930 981 988 1017 1020 1029 1042 1081 1087 1128 1203 1220 1239 1265 1304 1308 1312 1352 1362 1383 1386 1390 2765 3008 3015 3095 3107 3125 3127 3136 3138", "structure_Å": "Mo1 0.00 0.00 0.98; C2 -0.91 -4.13 2.26; H3 -1.60 -4.97 2.19; C4 0.51 -4.21 2.27; H5 1.10 -5.13 2.24; C6 1.04 -2.90 2.41; H7 2.09 -2.63 2.51; C8 -0.07 -1.99 2.46; H9 -0.02 -0.97 2.93; C10 -1.28 -2.77 2.38; H11 -2.29 -2.38 2.46; C12 0.13 2.27 1.63; C13 1.22 3.18 1.96; H14 2.29 2.94 1.86; C15 0.75 4.40 2.49; H16 1.36 5.20 2.90; C17 -0.69 4.35 2.47; H18 -1.37 5.09 2.89; C19 -1.05 3.08 1.94; H20 -2.09 2.75 1.87; H21 1.90 -0.53 1.12; H22 -1.69 0.29 1.67; Mo(s) -0.05 -0.34 -1.52; Mo(s) -2.27 -1.59 -0.66; Mo(s) 2.21 -1.58 -0.61; Mo(s) -0.05 2.30 -0.71; Mo(s) 2.28 1.04 0.06; Mo(s) -0.08 -2.89 0.35; Mo(s) -2.43 0.99 0.05; Mo(s) -0.01 4.66 0.22"}}, "notes": ["Whatever has over nine atoms other than H is in a wider cell than the rest. Each energy is taken against its own cell's clean slab."], "doubts": ["Some of these results are doubtful; see the notes after them."], "notes_on_the_results": {"doubts": ["MoH2(cyclo[CCHCHCHCH])(Cp)* has a ring that lies on the slab, and holds its Mo by only one carbon, so it's well on the way to splitting."]}, "run_times": ["a search for a fragment's poses with the learned potential PET-MAD (130 atoms): 1,050 s on 16 vCPUs (AMD EPYC).", "a search for a step's saddles with the learned potential PET-MAD (130 atoms): 1,532 s on 16 vCPUs (AMD EPYC).", "rev-vdW-DF2 search for a saddle and its ends in our DFT code, with the learned potential PET-MAD choosing the steps, 2 runs (130 atoms): 1,505 to 1,595 s each on 16 vCPUs (AMD EPYC).", "rev-vdW-DF2 relaxation of a slab in our DFT code (108 atoms): 110 s on 16 vCPUs (AMD EPYC).", "rev-vdW-DF2 single point on a slab in our DFT code, with a search for lower electronic states, 3 runs (108 to 130 atoms): 54 to 739 s each on 16 vCPUs (AMD EPYC).", "r²SCAN+rVV10 single point on a slab in our DFT code, with a search for lower electronic states, 2 runs (108 to 130 atoms): 312 to 330 s each on 16 vCPUs (AMD EPYC, Intel Xeon).", "optB88-vdW single point on a slab in our DFT code, with a search for lower electronic states, 2 runs (108 to 130 atoms): 64 to 94 s each on 16 vCPUs (AMD EPYC).", "RPBE single point on a slab in our DFT code, with a search for lower electronic states, 2 runs (108 to 130 atoms): 70 to 80 s each on 16 vCPUs (AMD EPYC).", "searches for saddles and their ends with a learned potential, and not DFT (130 atoms): 30 s on one shared H100.", "rev-vdW-DF2 force constants of an adsorbate by finite differences in our DFT code, 4 runs (130 atoms): 1,202 to 2,857 s each on 16 vCPUs (AMD EPYC, Intel Xeon)."]}